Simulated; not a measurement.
{"formula": "KMnP2Se7", "space_group": "P1", "property": "Bader charges", "method": {"name": "r²SCAN+rVV10, with Bader's analysis of the density", "program": "our DFT code", "known_error": "In our tests on over 100 crystals, our DFT code's and VASP's mean charges of an element differed by 0.01 e in the median, and by about 0.3 e at most, in perchlorates, where our DFT code's match a calculation with all the electrons."}, "notes": ["Sites are numbered by element in the order of the structure's list, and are given only where an element's atoms differ by 0.05 e or more.", "A Bader charge is not an oxidation state: in a salt it's usually smaller, and in an alloy it also counts how the atoms share the space.", "Our own script averages the atoms' charges, and gives any maximum of the density on a bond between two like atoms of a non-metal or metalloid to those atoms.", "Electrons between the atoms, as in an electride, count as an atom's unless the density has a maximum there.", "The remaining notes are on the crystal's structure and ground state.", "r²SCAN+rVV10 can give a metal moments that are too large, or that the real one lacks, and can choose the wrong order."], "caution": "The crystal's structure or ground state is in some doubt; see the notes after the results.", "structure": {"cell": {"a": 6.333, "b": 6.845, "c": 6.86, "alpha": 97.04, "beta": 94.18, "gamma": 95.4}, "sites": [["K", "1a", 0, 0, 0], ["Mn", "1a", 0.3646, 0.6147, 0.3628], ["P", "1a", 0.3135, 0.0719, 0.503], ["P", "1a", 0.4656, 0.4713, 0.9064], ["Se", "1a", 0.0832, 0.8112, 0.5037], ["Se", "1a", 0.1286, 0.309, 0.4335], ["Se", "1a", 0.1494, 0.5302, 0.9843], ["Se", "1a", 0.4835, 0.1394, 0.8161], ["Se", "1a", 0.5396, 0.9503, 0.3065], ["Se", "1a", 0.6207, 0.6471, 0.704], ["Se", "1a", 0.6637, 0.4799, 0.1889]], "relaxed_in": "r²SCAN+rVV10", "starting_structure": "a calculated one from the Open Quantum Materials Database"}, "values": {"mean_charges_e": {"K": 0.85, "Mn": 1.19, "P": 0.51, "Se": -0.44}, "charges_of_unlike_sites_e": {"Se1": -0.45, "Se2": -0.47, "Se3": -0.5, "Se4": -0.27, "Se5": -0.44, "Se6": -0.49, "Se7": -0.45}, "mean_basin_volumes_Å3": {"K": 23.0, "Mn": 11.5, "P": 14.9, "Se": 32.6}}, "ground_state": {"method": "r²SCAN+rVV10", "program": "our DFT code", "energy_above_hull_meV_per_atom": 40, "magnetic_order": "ferromagnetic"}, "notes_on_the_results": {"notes": ["The remaining notes are on the crystal's structure and ground state.", "The crystal's relaxation began in space group C2 with 11 atoms in the primitive cell, and didn't keep that symmetry.", "The ground state's bands, in r²SCAN+rVV10, touch or overlap only slightly, and that functional can close a real gap."]}, "run_times": {"this_property": ["Our DFT code, r²SCAN+rVV10 single point with Bader charges (22 atoms, 168 k-points, spin-polarised): 11 min on 16 vCPUs (Intel Xeon)."]}}